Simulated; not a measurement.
{"formula": "Cs2Cu3ZrF12", "space_group": "R-3m", "property": "band gap and magnetic moments under pressure", "method": {"name": "r²SCAN, from cells of slightly less and more volume with the shape and atoms relaxed, at 0 K", "program": "dft", "known_error": "In our tests of r²SCAN on nine mostly stiff crystals without moments, the gap's dE/d ln V was on average 1.0 eV from the measured one and its dE/dP 7 meV per GPa, though a soft crystal's error per GPa can be many times that, and those tests say nothing of a magnet's slopes."}, "notes": ["The remaining notes are on the crystal's structure and ground state.", "r²SCAN can choose the wrong magnetic order, or give one to a crystal that really has none."], "caution": "Some of these results are doubtful; see the notes after them.", "values": {"gap_slope_with_pressure_meV_per_GPa": -5.9, "gap_slope_with_log_volume_eV": 0.23, "least_direct_gap_slope_with_log_volume_eV": 0.25, "log_moment_slope_with_log_volume": -0.03, "hydrostatic_bulk_modulus_GPa": 38.2}, "structure": {"cell": {"a": 7.138, "c": 20.57}, "sites": [["Cs", "6c", 0, 0, 0.396], ["Cu", "9d", 0.5, 0, 0.5], ["Zr", "3a", 0, 0, 0], ["F", "18h", 0.1299, 0.8701, 0.18], ["F", "18h", 0.1357, 0.8643, 0.9457]], "relaxed_in": "r²SCAN", "starting_structure": "a measured one from the Crystallography Open Database"}, "ground_state": {"method": "r²SCAN", "program": "dft", "energy_above_hull_meV_per_atom": 3, "band_gap_eV": 1.27, "magnetic_order": "ferrimagnetic", "kind_of_order_is_decided_in_this_method": false}, "notes_on_the_results": {"notes": ["With 2% less and more volume (steps of 0.02 in ln V), and the shape and atoms relaxed, in the same magnetic order, the pressure changes by +0.81 and −0.72 GPa, which is a bulk modulus of 38.2 GPa. Each 1% of volume changes a by 0.24% and c by 0.51%.", "The r²SCAN gap changes by −6 meV when squeezed and by +3 meV when stretched, so dE/d ln V is 0.23 eV and dE/dP is −5.9 meV per GPa. The two sides differ, so that slope is rough.", "The least direct gap changes by −6 meV when squeezed and by +4 meV when stretched, so its dE/d ln V is 0.25 eV and its dE/dP is −6.6 meV per GPa.", "The integral of the spin density's size, which is 0.16 μB per atom, changes by +0.05% when squeezed and by −0.05% when stretched, so d ln m/d ln V is −0.03. The net moment doesn't change.", "A slope of under 1 eV in the volume is within the method's error, so even its sign is unsure.", "The remaining notes are on the crystal's structure and ground state.", "The magnetic order is undecided, since the lowest states are too close to rank with confidence.", "The gap depends on the order: in r²SCAN and on the same k-points, another state, with opposed spins and no net moment, has a gap that is 0.17 eV wider.", "A non-collinear magnetic order, of which none was calculated, is likely to be lower.", "In its magnetic order, a distortion shifts atoms by up to 0.02 Å, which is averaged out in the structure that is given.", "Without a U, the gap in r²SCAN of a compound with moments on an open d shell can be several times too narrow."]}, "run_times": {"this_property": ["r²SCAN relaxation in a fixed cell, 9 runs (18 atoms, 135 k-points, spin-polarised): from 31 s (2 steps) to 50 s (3 steps) on 16 vCPUs (AMD EPYC), summing to 6.0 min.", "r²SCAN single point with band energies, 3 runs (18 atoms, 135 k-points, spin-polarised): from 22 s (bands at 54 k-points) to 25 s (bands at 50 k-points) on 16 vCPUs (AMD EPYC), summing to 71 s.", "Together these used 1.9 vCPU-hours."]}}